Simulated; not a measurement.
{"formula": "SrCu2Au4", "space_group": "I4/mmm", "property": "Mössbauer parameters", "of": {"nucleus": "197Au"}, "method": {"name": "r²SCAN", "program": "dft", "known_error": "Those of linear gold(I) were 11 to 38% too small, and those of square-planar gold(III) up to 1.9 mm/s off, most of all where the measured one is near zero."}, "notes": ["Spin–orbit coupling is left out, which can move the gradients at and beside Au. In our tests it moved some heavy elements' by next to nothing, and Bi's in Bi₂Se₃ by over half.", "The line was fitted to shifts from −1.47 to +2.45 mm/s, so one outside that range may be further off."], "structure": {"cell": {"a": 7.031, "c": 5.223}, "sites": [["Sr", "2a", 0, 0, 0], ["Cu", "4d", 0, 0.5, 0.25], ["Au", "8h", 0.3013, 0.3013, 0]], "relaxed_in": "r²SCAN", "starting_structure": "a calculated one from the Alexandria database"}, "values": {"sites": {"Au": {"isomer_shift_mm_per_s": null, "quadrupole_splitting_mm_per_s": 2.09, "Vzz_1e21_V_per_m2": 18.8, "asymmetry": 0.54, "Vzz_axis": "at right angles to c (towards a neighbouring Sr)"}}}, "ground_state": {"method": "r²SCAN", "program": "dft", "energy_above_hull_meV_per_atom": 75, "magnetic_order": "none"}, "notes_on_the_results": {"notes": ["The parameters are for atoms at rest. Velocities are for the γ ray of 77.3 keV. The splitting has the sign of eQVzz, for the ground level's tabulated quadrupole moment Q of +547 mb (Stone, IAEA, INDC(NDS)-0833, 2021).", "At Au the isomer shift comes out as +3.20 mm/s.", "By Löwdin's projections in the DFT code, Au's d orbitals hold 9.74 electrons, and dxy + dx²−y² − (dxz + dyz)/2 − dz² is +0.01, with z along the axis of Vzz. These counts move charge from anions to cations, so they compare only between sites with like neighbours, and to about 0.03 electron. A positive imbalance makes Vzz more positive, but uneven p orbitals, which aren't counted, often outweigh it.", "The isomer shift is against a source in Pt, from the density at the nucleus by a straight line that is fitted to the measured shifts of 12 sites. It misses those by nearly a fifth of their range, so the shift isn't given as a value."]}, "run_times": {"this_property": ["r²SCAN single point with electric field gradients (7 atoms, 16×16×16 k-mesh): 2.3 min on 4 vCPUs (Intel Xeon).", "r²SCAN single point with electric field gradients on a coarser k-mesh as a check (7 atoms, 1,536 k-points): 40 s on 4 vCPUs (Intel Xeon).", "r²SCAN single point (7 atoms, 720 k-points): 48 s on 4 vCPUs (Intel Xeon).", "Together these used 15 vCPU-minutes."]}}